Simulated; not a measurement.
{"material": "amorphous Si₄₁B₂₉Ca₁₆Y₁₄ oxide", "nominal_atomic_percent": {"B": 11.05, "Ca": 6.1, "O": 61.9, "Si": 15.62, "Y": 5.33}, "how_its_cells_were_made": "The learned potential PET-MAD-S 1.6 cooled 6 melts of about 98 atoms (starting temperature 3900 to 4500 K) at 110 to 120 K/ps, with its pressure corrected to DFT's, to 45% of their starting temperature, and then to 300 K in a few ps. VASP, in r²SCAN+rVV10 without spin, then relaxed each glass's atoms and volume at 0 K. Springs kept the hot anions from pairing. So fast a quench leaves more disorder than a real glass has, and the composition may really crystallise or unmix.", "cell": "Number 1 of 6. One cell's values scatter about the glass's.", "atoms_in_the_cell": {"B": 11, "Ca": 6, "O": 62, "Si": 16, "Y": 5}, "structure": {"method": "A learned potential's quench, last relaxed in r²SCAN+rVV10 by our DFT code.", "cubic_cell_side_angstrom": 11.059, "positions_angstrom": {"B": [[9.19, 4.27, 8.54], [10.86, 8.25, 7.43], [5.35, 3.85, 10.06], [3.52, 3.76, 8.32], [0.9, 6.09, 0.74], [3.56, 4.77, 3.4], [4.73, 3.45, 1.44], [6.32, 4.04, 5.6], [2.33, 0.35, 1.52], [4.28, 7.16, 2.81], [9.62, 2.63, 3.38]], "Ca": [[0.47, 5.81, 8.74], [2.2, 3.26, 0.01], [7.88, 6.38, 7.42], [8.2, 5.47, 3.2], [6.22, 1.8, 3.83], [1.99, 8.69, 1.05]], "O": [[3.14, 8.75, 5.9], [4.06, 9.53, 0.37], [7.52, 0.56, 5.14], [4.79, 3.9, 8.82], [1.43, 6.39, 2.0], [5.21, 9.74, 8.78], [4.26, 5.97, 3.55], [8.7, 5.26, 9.5], [10.3, 1.09, 6.94], [1.71, 0.56, 6.88], [7.61, 9.06, 3.59], [10.43, 3.8, 8.68], [3.38, 3.13, 7.07], [7.23, 3.76, 4.61], [5.91, 7.46, 7.59], [0.88, 1.58, 9.76], [5.95, 2.82, 6.28], [9.98, 3.82, 2.69], [8.4, 4.09, 7.45], [3.04, 1.38, 0.97], [7.6, 5.52, 1.05], [8.96, 1.68, 2.58], [4.48, 3.8, 0.1], [9.91, 8.55, 4.67], [3.43, 7.82, 8.41], [4.21, 1.4, 5.04], [3.77, 3.99, 2.3], [5.8, 5.2, 5.94], [5.6, 2.52, 1.78], [10.0, 6.61, 2.8], [5.87, 0.92, 9.96], [9.8, 0.45, 0.28], [7.02, 0.17, 7.6], [4.12, 7.14, 1.44], [0.41, 10.62, 4.89], [0.83, 8.54, 3.15], [2.71, 4.4, 4.38], [5.34, 7.53, 10.19], [7.66, 6.95, 5.06], [0.36, 4.79, 0.56], [9.81, 2.53, 4.66], [1.2, 10.94, 0.78], [0.3, 2.34, 1.07], [9.07, 3.48, 0.22], [4.52, 8.25, 3.54], [1.01, 4.5, 6.54], [2.68, 10.68, 2.58], [4.58, 0.97, 7.66], [10.07, 10.35, 2.65], [3.0, 6.25, 6.31], [10.83, 9.6, 7.24], [1.0, 6.35, 4.61], [9.89, 7.38, 7.74], [1.06, 6.91, 10.78], [7.67, 10.76, 1.54], [5.6, 9.77, 5.67], [1.09, 7.64, 7.41], [8.05, 9.24, 6.24], [5.57, 10.75, 2.88], [6.68, 3.86, 10.21], [6.33, 8.62, 1.35], [2.37, 4.05, 8.98]], "Si": [[10.38, 3.65, 1.12], [6.98, 10.46, 6.13], [6.75, 9.74, 2.45], [10.83, 9.59, 3.84], [4.5, 2.06, 6.48], [7.96, 4.63, 10.87], [2.63, 7.73, 7.0], [5.0, 8.15, 8.71], [9.16, 0.29, 1.77], [8.33, 8.4, 4.89], [5.69, 0.2, 8.56], [4.99, 8.24, 0.53], [1.88, 5.3, 5.5], [0.25, 1.02, 0.04], [0.41, 6.9, 3.22], [0.3, 10.97, 6.52]], "Y": [[5.23, 7.25, 5.5], [0.98, 2.51, 7.68], [5.03, 0.51, 0.78], [3.76, 10.33, 4.51], [8.52, 2.17, 6.31]]}}, "density": {"method": "The volume that VASP's r²SCAN+rVV10 gave after the learned potential's quench.", "known_error": "It was 4% from the measured density (root mean square) in 45 oxide glasses and dense films.", "g_per_cm3": 2.76}, "thermal_conductivity": {"method": "Calculated by the harmonic theory of Allen and Feldman, in r²SCAN+rVV10 without spin, by our plane-wave PAW DFT code. That relaxed the cell's atoms again at its volume, to 0.003 eV/Å, and found its force constants by perturbation theory, at 500 eV and Γ. They were interpolated to 4×4×4 wavevectors, with the long-ranged forces of the Born charges. A mode's diffusivity sums its couplings to the others by the heat flux, and we gave that sum's delta function a Gaussian's standard deviation of 1.4 meV, which is four spacings of the lower half of the modes. The modes have Bose–Einstein statistics, and the structure is frozen at every temperature. Anharmonicity, the long free paths of sound waves, any electrons' heat and a film's interfaces are left out.", "known_error": "It usually reads low, and it failed its check on films. For about 55 bulk oxide glasses at room temperature, it gave a median 0.8 of the measured value, and 0.65 to 1.1 for eight in ten. About a quarter of those were measured as diffusivities, which we multiplied by our own heat capacities. For 19 oxide and nitride films the median was 0.8 too, but that range was 0.5 to 1.6, and it predicted the changes between one laboratory's films no better than assuming none. In–Zn and In–Ga–Zn oxides read 0.45 to 0.75, and no oxide of Hf or Zr could be checked. Other temperatures are nearly unchecked, and the cold values can be much lower still, as Si₃N₄'s was at 100 K.", "at_300_k_w_per_m_k": 0.671, "along_x_y_and_z_at_300_k_w_per_m_k": [0.577, 0.703, 0.734], "by_temperature_w_per_m_k": {"100 K": 0.385, "150 K": 0.503, "200 K": 0.579, "250 K": 0.632, "300 K": 0.671, "400 K": 0.727, "500 K": 0.763, "600 K": 0.788}}, "dielectric_response": {"method": "Perturbation theory in r²SCAN+rVV10 by our DFT code, on a shifted 2×2×2 mesh, with the ions' part from the harmonic modes at Γ. One soft mode can dominate that part in a cell.", "known_error": "These weren't themselves checked against measurements. In 356 oxide cells both constants were a median 2% above those of a method in VASP, whose static constant erred by about 25% against measured oxides. That one was 1.6 to 1.8 times too high for five of nine films with much La or Zr, and only 0.4 to 0.6 of the four highest measured constants, those of Nb₂O₅, SrTa₂O₆, LaLuO₃ and a bismuth borate.", "electronic_dielectric_constant": 2.53, "static_dielectric_constant": 6.81, "mean_born_charges_e": {"B": 2.2, "Ca": 2.34, "O": -1.73, "Si": 3.2, "Y": 3.59}}, "run_times": ["r²SCAN+rVV10 relaxation, perturbation theory with a field and Allen–Feldman sums in our DFT code (100 atoms): 458 s on 16 vCPUs (AMD EPYC)."]}